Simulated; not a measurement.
{"formula": "Sc6CN2", "space_group": "C2/m", "property": "vacancy", "of": {"defect": "Sc vacancy", "site": ["Sc", "4i", 0.1722, 0, 0.5711], "charge": 0}, "method": {"name": "r²SCAN supercell, relaxed in a fixed cell", "program": "dft", "known_error": "In 25 pure metals the vacancy's energy was 0.3 eV from the measured one on average and up to 1.1 eV off; no alloy or metallic compound was checked, and of magnetic compounds only two oxides, whose O vacancies were 0.3 and 0.9 eV too high."}, "notes": ["It is in a supercell of 54 atoms that repeats every 9.8 Å.", "An element's sites are numbered in the order in which the structure lists them."], "caution": "Some of these results are doubtful; see the notes after them.", "structure": {"cell": {"a": 14.286, "b": 3.256, "c": 6.57, "beta": 104.06}, "sites": [["Sc", "4i", 0.1626, 0, 0.0983], ["Sc", "4i", 0.1722, 0, 0.5711], ["Sc", "4i", 0.4947, 0, 0.7598], ["C", "2a", 0, 0, 0], ["N", "4i", 0.3315, 0, 0.6635]], "relaxed_in": "r²SCAN", "starting_structure": "a calculated one from the Alexandria database"}, "values": {"formation_energy_with_its_atom_put_in_its_element_eV": 2.92, "the_same_with_no_atom_moved_eV": 3.69, "element_as": "hcp Sc (space group P6_3/mmc, ferromagnetic in r²SCAN, unlike the real metal; the moments lower that metal by about 40 meV per Sc atom)", "change_of_net_moment_muB": 0.0}, "ground_state": {"method": "r²SCAN", "program": "dft", "energy_above_hull_meV_per_atom": 22, "magnetic_order": "none"}, "notes_on_the_results": {"notes": ["Of the sites that DFT relaxed, the cheapest is Sc2.", "Relaxing moves the nearest atoms: 3 N by 0.18 Å outwards.", "A learned potential (PET-OMat) gave DFT its first guesses, and found no other low minimum by pushing the atoms around this vacancy. Also relaxed: Sc1, 0.37 eV higher (its largest move is N's 0.19 Å); Sc3, 0.92 eV higher (its largest move is N's 0.18 Å). That comparison is only on the relaxation's coarser k-points.", "The crystal lies above a mixture that has elemental Sc, so Sc's chemical potential in it may be above the element's, which would raise the energy by as much."]}, "run_times": {"this_property": ["The learned potential PET-OMat, relaxations of a supercell with a vacancy (53 atoms, 3 defect positions): 32 s on 16 vCPUs (Intel Xeon).", "r²SCAN relaxation in a fixed cell, 3 runs (53 atoms, 18 k-points, 4 steps): 1.8 to 1.9 min each on 4 vCPUs (Intel Xeon), summing to 5.4 min.", "r²SCAN relaxation in a fixed cell (54 atoms, 18 k-points, 4 steps): 33 s on 16 vCPUs (AMD EPYC).", "r²SCAN single point, 5 runs (53 atoms): from 38 s to 4.0 min (both of those: 18 k-points, spin-polarised) on 16 vCPUs, summing to 8.8 min.", "r²SCAN single point, 2 runs (53 atoms, 18 k-points, spin-polarised): 5 to 10 s each on one H100 GPU.", "r²SCAN single point, 5 runs: from 10 s (9 atoms, 108 k-points) to 6.6 min (53 atoms, 18 k-points) on 4 vCPUs, summing to 9.6 min.", "Together these used 3.6 vCPU-hours and 15 s of an H100.", "Its runs, timed or not, include those on the perfect crystal, but not any shared ones behind its element's energy."]}}